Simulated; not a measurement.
{"property": "capture of carriers at a defect's level", "host": "monoclinic HfO₂", "formula": "HfO2", "space_group": "P2_1/c", "defect": "N on a site of O next to an interstitial Cu", "symbol": "N_O–Cu_i", "level": "(0/-1)", "lies_on": "site 1 of O's 2 kinds (4 Hf at a mean 2.20 Å in the crystal)", "series": ["Capture at the levels of N_O–Cu_i in monoclinic HfO₂", "Capture at the (0/-1) level of N_O in monoclinic HfO₂, alone and with a neighbouring defect", "Capture at the (0/-1) level of Cu_i in monoclinic HfO₂, alone and with a neighbouring defect"], "method": "Every value is calculated by DFT, and not measured, in our plane-wave PAW DFT code. Each is under its method's name: the screened hybrid HSE06; DD-r²SCAN, which is r²SCAN with a share of 1/ε∞ = 0.22 of unscreened exact exchange; the middle-range hybrid HISS; or plain r²SCAN, whose gap is too narrow. The cell has 144 sites, on r²SCAN's lattice, with one mean-value k-point and smooth cutoffs centred on 510 eV (HSE06 and HISS) and 540 eV (DD-r²SCAN and r²SCAN). Each charge's start came from a search of many sites, shapes and spins in r²SCAN and HSE06, on an earlier build. HSE06 relaxed those starts. To find two states that a downhill path joins, one charge's structure is then given the other charge and relaxed. Each method relaxed both states at those spins, and followed each along the line through the minima, with closed shells kept unpolarised. Lower electronic states were searched for at both minima's structures, and not at the other points. The points take a looser SCF tolerance than the default, which moved a test's energy by under 0.2 meV. Where the carrier leaves its orbital on the defect, the difference of the two curves is extended as a straight line. Levels have Kumagai and Oba's correction (Phys. Rev. B 89, 195205), and count from that method's own band edges. The ions beyond the cell are added, as a second vibration that a point charge displaces, to the relaxation energies, Huang–Rhys factors, light, barriers and cross-sections. Cross-sections follow Alkauskas, Yan and Van de Walle (Phys. Rev. B 90, 075202), on each method's anharmonic curves. All take HSE06's electron–phonon coupling with the bands within 26 meV of the edge, uncorrected for the cell's charge, and a point charge's Sommerfeld factor at HSE06's harmonic mean mass. That analysis is by our own code. There is no spin–orbit coupling, dispersion term, vibrational entropy or narrowing of the gap by vibrations.", "lab_check": {"result": "This kind missed most of the marks that were set before it was compared with measurements. Only its levels passed. The figures are HSE06's, mostly for Si, Ge and GaN, and no gate oxide or silicon nitride was checked.", "levels": "Passed in HSE06 and DD-r²SCAN, and missed in the other two. 55 of 57 were found, and missed by 0.13 eV on average (10% of the gap), and by up to 0.67. DD-r²SCAN's missed by 0.13, HISS's by 0.18 and r²SCAN's by 0.28. Differences within a host missed by 0.14 eV, which is 90% of their mean size, though those over 0.2 eV had the right sign in 93% of pairs. The only three in oxides (Ga₂O₃ and ZnO) were all about 0.4 eV too shallow (34 to 71% of their depth). HSE06's gaps of GaN and AlN are 8% too narrow, and the other hybrids' 5 to 16% too wide. Oxides' gaps may be further off.", "relaxation_energies": "Missed. 20 were too large by 0.17 eV on average (53% of the measured mean), as an offset and not a factor, and the other hybrids' were larger still. In GaN about 0.07 eV of that comes from how the measured ones are defined. Changes within a host were good to 28%, and those over 0.1 eV had the right sign in 96% of pairs. Ten phonon energies were 37% too low, largely as they leave out the ions beyond the cell.", "light": "Missed. All 16 energies were too low, by 0.45 eV on average (17%; DD-r²SCAN's missed by 12% and HISS's by 11%) and by up to 1.3 in ZnO, though changes over 0.2 eV within a host all had the right sign. Ten widths in GaN were within 11% on average, but their order was unreliable.", "cross_sections": "Missed badly. 30 of 44 got a value. The 16 that release under three times their relaxation energy were off by a median factor of 10, and by up to 10⁵. The other 14 were off by a median factor of about 6,000, and by up to 10¹⁰ or more, nearly all too low, as were all 7 at attractive centres.", "barriers": "Missed. The cross-sections' own had a value for only 11, which missed by 0.02 eV on average, or as much as their size. Of the 16 classical barriers on the curves, 8 were under 0.1 eV, and the rest were 0.12 to 2.3 eV. So a high barrier or a small cross-section here doesn't show that the real capture is slow."}, "known_error": "A random sample, of 69 levels of 25 defects, was repeated in HSE06 in a cell about twice as large, at one k-point. In gaps over 2 eV the levels moved by 0.3% of the gap on average, the relaxation energies by 1.5% of their mean and the barriers by 5% of theirs. In narrower gaps those were 1.3%, 7% and 27%, the last mostly in a few cases. Cross-sections typically moved under twofold, but at worst by over 10⁵ (in Ge). By the later, fuller set of those repeats, about one in nine distances between the minima, and one in seven Huang–Rhys factors, moved by 10% or more. Searching 26 crossings in all coordinates changed their barriers by about 20% of their mean, and lowered 5 by over 0.1 eV. In a small cell, VASP's HSE06 repeated 172 sums of the two relaxation energies to 0.3% of their mean in the wider gaps, and to 0.5% in the narrower. In one more it ended in another electronic state, and was 55% higher. A barrier that rests on an extended curve is rough. Searching 61 defects again, with three times the random moves, found a lower state at 7 of their 183 stable charges (4%).", "definitions": "Q is the mass-weighted distance along the straight line from the higher charge's minimum (x = 0) to the lower's (x = 1). A charge's relaxation energy is its energy at the other's structure above its own minimum. Its phonon energy is from the cell's curvature along Q about that minimum, and its Huang–Rhys factor counts the phonons in its relaxation. A barrier on the curves is the least classical energy at which the two states meet, with the carrier at its band's edge. Tunnelling or a crossing off the line can make a real activation energy far lower, and a repulsive centre's field adds to it. Marcus's is (released − λ)²/4λ, for the mean relaxation energy λ, where the two are within twofold. A capture is inverted if it releases more than the final charge's relaxation energy. Light's energies are vertical ones, between the level and that band's edge. They're given where they lie in the gap and both charges keep the carrier on the defect, and don't show that it glows. A width is at half height, for a Gaussian. It takes one vibration along the line for all those in the cell, and so is narrower than they would give wherever soft and stiff ones both take part. A cross-section is for direct capture by many phonons alone, into one final structure, and is the coefficient over √(3kT/m), with the density-of-states mass. It leaves out capture through excited or hydrogen-like states, other vibrations, Auger capture and light, so a real one can be far larger. The carrier is taken to be in its band, though many oxides trap holes by themselves. A host's atom between the sites, with an empty site beside it, has sometimes just swung aside by about 1 Å, with its bonds whole. A small v is a vacancy.", "notes_with_values_in_HSE06_unless_they_name_another_method": ["In this host HSE06 traps a hole with no defect, about 0.11 eV from its band's edge. So a defect binds one only by as much as its level is deeper than that.", "Some of these results are doubtful; see the notes after them."], "band_gap_eV": {"HSE06": 5.72, "DD-r²SCAN": 6.58, "HISS": 6.58, "r²SCAN": 4.59}, "level_above_valence_band_eV": {"HSE06": 5.53, "DD-r²SCAN": 6.06, "HISS": 6.32, "r²SCAN": 4.66}, "distance_between_the_minima_u½Å": {"HSE06": 2.29, "DD-r²SCAN": 2.43, "HISS": 2.43, "r²SCAN": 2.1}, "longest_move_of_an_atom_Å": {"HSE06": 0.16, "DD-r²SCAN": 0.18, "HISS": 0.18, "r²SCAN": 0.15}, "part_of_each_relaxation_energy_from_ions_beyond_the_cell_eV": 0.28, "states": [{"charge": 0, "net_spin_μB": 0, "structure_in_HSE06": "One N lies on a 4-fold site of O, with 1 Cu at 1.93 Å, 4 Hf at 2.15 to 2.27 Å and 4 O at 2.59 to 2.73 Å. One Cu lies between the sites, with 3 O at 1.90 to 2.41 Å, 1 N at 1.93 Å and 5 Hf at 2.57 to 2.83 Å. Those two atoms are 1.93 Å apart.", "relaxation_energy_eV": {"HSE06": 1.02, "DD-r²SCAN": 1.1, "HISS": 1.14, "r²SCAN": 0.89}, "phonon_energy_meV": {"HSE06": 34, "DD-r²SCAN": 34, "HISS": 35, "r²SCAN": 34}, "Huang_Rhys_factor": {"HSE06": 25.0, "DD-r²SCAN": 27.0, "HISS": 28.0, "r²SCAN": 21.0}}, {"charge": -1, "net_spin_μB": 1, "structure_in_HSE06": "One N lies on a 4-fold site of O, with 1 Cu at 2.02 Å, 4 Hf at 2.10 to 2.21 Å and 3 O at 2.56 to 2.72 Å. One Cu lies between the sites, with 3 O at 1.98 to 2.39 Å, 1 N at 2.02 Å and 5 Hf at 2.53 to 2.77 Å. Those two atoms are 2.02 Å apart.", "relaxation_is_a_rough_one_from_an_extended_curve_in": "HSE06, DD-r²SCAN, HISS and r²SCAN", "relaxation_energy_eV": {"HSE06": 0.83, "DD-r²SCAN": 0.81, "HISS": 0.83, "r²SCAN": 0.77}, "phonon_energy_meV": {"HSE06": 30, "DD-r²SCAN": 31, "HISS": 31, "r²SCAN": 28}, "Huang_Rhys_factor": {"HSE06": 21.0, "DD-r²SCAN": 20.0, "HISS": 21.0, "r²SCAN": 21.0}}], "electron_capture": {"reaction": "N_O–Cu_i(0) + e⁻ → N_O–Cu_i(-1)", "centre": "neutral", "energy_released_eV": {"HSE06": 0.19, "DD-r²SCAN": 0.52, "HISS": 0.26, "r²SCAN": -0.07}, "barrier_rests_on_an_extended_curve_in": "HSE06, DD-r²SCAN and r²SCAN", "barrier_on_the_curves_eV": {"DD-r²SCAN": 0.03}, "Marcus's_barrier_eV": {"HSE06": 0.15, "DD-r²SCAN": 0.05, "HISS": 0.13, "r²SCAN": 0.25}, "absorbed_light_that_frees_the_carrier_eV": {"HSE06": 1.2, "DD-r²SCAN": 1.63, "HISS": 1.4, "r²SCAN": 0.81}, "direct_multiphonon_cross_section_at_300_K_cm²": {"HSE06": 1.6e-16, "DD-r²SCAN": 1.1e-14, "HISS": 3.1e-16, "r²SCAN": 1.4e-18}, "its_range_among_the_hybrids_in_decades": 1.8, "in_HSE06": {"coupling_eV_per_u½Å": 0.041, "coupling_taken_at": "N_O–Cu_i(-1)", "Sommerfeld_factor_at_300_K": 1.0, "coefficient_at_300_K_cm³_per_s": 1.5e-09, "cross_section_cm²": {"150 K": 3e-17, "450 K": 3.7e-16}, "its_activation_energy_near_300_K_eV": 0.06}}, "hole_capture": {"reaction": "N_O–Cu_i(-1) + h⁺ → N_O–Cu_i(0)", "centre": "attractive", "energy_released_eV": {"HSE06": 5.53, "DD-r²SCAN": 6.06, "HISS": 6.32, "r²SCAN": 4.66}, "barrier_on_the_curves_eV": {"HSE06": "over 2.5", "DD-r²SCAN": "over 2.5", "HISS": "over 2.5", "r²SCAN": "over 2.5"}, "Marcus's_barrier_eV": {"HSE06": "over 2.5", "DD-r²SCAN": "over 2.5", "HISS": "over 2.5", "r²SCAN": "over 2.5"}, "emitted_light_eV": {"HSE06": 4.52, "DD-r²SCAN": 4.95, "HISS": 5.18, "r²SCAN": 3.77}, "its_width_at_0_K_eV": {"HSE06": 0.53, "DD-r²SCAN": 0.55, "HISS": 0.56, "r²SCAN": 0.52}, "doubts_on_the_cross_section": "In HSE06 the capture releases over three times its relaxation energy, where one vibration gives far too little, and other routes usually take over. An attractive centre often captures much faster through its hydrogen-like states.", "direct_multiphonon_cross_section_at_300_K_cm²": {"HSE06": "under 1e-24", "DD-r²SCAN": "under 1e-24", "HISS": "under 1e-24", "r²SCAN": "under 1e-24"}, "in_HSE06": {"coupling_eV_per_u½Å": 0.006, "coupling_taken_at": "N_O–Cu_i(-1)", "Sommerfeld_factor_at_300_K": 15.0}}, "agreement_between_methods": {"the_level_lies": {"in the gap's upper half": "HSE06, DD-r²SCAN and HISS", "outside the gap": "r²SCAN"}, "the_lower_barrier_on_the_curves_is": {"the electron's": "HSE06, DD-r²SCAN, HISS and r²SCAN"}, "the_electron's_capture_is": {"not inverted": "HSE06, DD-r²SCAN, HISS and r²SCAN"}, "the_hole's_capture_is": {"inverted": "HSE06, DD-r²SCAN, HISS and r²SCAN"}, "range_of_λ_among_the_hybrids_as_percent_of_its_mean": 6}, "atoms_in_HSE06": {"orbital_that_takes_the_carrier": "By Löwdin's projections at x = 0.5 and one k-point, which can make like atoms differ, it has 20% on Hf6 (mostly d), 17% on Hf2 (mostly d) and 10% on Cu1 (mostly d), and 8% on the half of the atoms that is furthest from the defect.", "bonds_and_near_distances_that_change_most_Å_from_0_to_-1": ["Hf6–Cu1 2.830 → 2.709", "O1–Cu1 1.901 → 1.993", "N1–Cu1 1.926 → 2.016", "Hf4–N1 2.274 → 2.195", "Hf6–O8 2.124 → 2.203", "Hf7–O6 2.140 → 2.083"], "columns": "atom | place at x = 0, in Å from the defect's middle | move to x = 1, in Å | moments at x = 0 and 1, in μB | Bader charges likewise", "nearest_atoms": ["N1 | -0.76 -0.44 0.39 | -0.03 -0.08 -0.01 | 0.00 0.07 | -1.74 -1.75", "Cu1 | 0.76 0.44 -0.39 | 0.00 0.03 -0.03 | 0.00 0.19 | 0.56 0.33", "O1 | 1.55 1.73 -1.54 | 0.08 0.06 -0.10 | 0.00 0.07 | -1.33 -1.33", "O2 | 2.09 -1.03 -0.59 | -0.02 0.02 0.01 | 0.00 0.00 | -1.35 -1.35", "Hf1 | -2.33 -1.55 1.36 | -0.01 0.00 0.01 | 0.00 0.04 | 2.73 2.70", "Hf2 | -0.23 1.01 1.91 | 0.01 0.00 -0.06 | 0.00 0.15 | 2.68 2.59", "Hf3 | -1.93 0.56 -1.20 | 0.03 0.01 0.02 | 0.00 0.05 | 2.71 2.68", "Hf4 | 0.23 -2.11 -0.80 | -0.02 0.01 0.02 | 0.00 0.02 | 2.71 2.69", "O3 | -0.34 -0.59 -2.26 | 0.02 0.01 0.00 | 0.00 0.00 | -1.41 -1.41", "O4 | 1.00 2.50 1.11 | -0.04 0.12 0.10 | 0.00 0.04 | -1.36 -1.36", "O5 | -3.15 -0.92 -0.51 | -0.02 0.01 0.00 | 0.00 0.00 | -1.36 -1.36", "O6 | -1.37 2.14 0.21 | -0.10 0.00 0.03 | 0.00 0.04 | -1.41 -1.41", "O7 | 1.56 -0.09 2.10 | 0.01 0.00 -0.01 | 0.00 0.01 | -1.37 -1.37", "Hf5 | 3.31 0.56 -1.28 | -0.01 0.01 -0.01 | 0.00 0.02 | 2.73 2.72", "Hf6 | 0.24 3.19 -0.76 | 0.01 -0.08 0.05 | 0.00 0.18 | 2.75 2.62", "Hf7 | -2.38 3.60 1.40 | 0.00 0.00 0.01 | 0.00 0.02 | 2.77 2.76", "O8 | -0.38 4.64 -2.19 | 0.00 -0.02 0.00 | 0.00 0.00 | -1.41 -1.41"]}, "curves_in_HSE06": {"columns": "x | Q in u½Å | the cell's energy in eV above its own minimum, of N_O–Cu_i(0) | of N_O–Cu_i(-1). Brackets mark a point that the curve leaves out, as one charge's electrons are changing their state there or before it, and a dash one that wasn't obtained.", "points": ["-1.83 | -4.19 | 2.608 | (2.861)", "-1.35 | -3.10 | 1.405 | (1.684)", "-0.89 | -2.04 | 0.604 | (0.903)", "-0.43 | -1.00 | 0.142 | (0.457)", "0.00 | 0.00 | 0.000 | (0.318)", "0.25 | 0.57 | 0.047 | (0.255)", "0.50 | 1.15 | 0.185 | 0.128", "0.75 | 1.72 | 0.415 | 0.034", "1.00 | 2.29 | 0.734 | 0.000", "1.51 | 3.47 | 1.665 | 0.163", "1.97 | 4.53 | 2.813 | 0.613", "2.45 | 5.62 | 4.304 | 1.407", "2.95 | 6.77 | 6.182 | 2.603"]}, "host_crystal": {"primitive_cell_Å": ["5.1136 0.0000 -0.0068", "0.0000 5.1816 0.0000", "-0.8647 0.0000 5.2237"], "supercell_matrix": [[-1, 2, -1], [1, 2, 1], [2, -1, -1]], "nearest_image_Å": 12.4, "means_over_directions_in_r²SCAN": {"optical_permittivity": 4.55, "static_permittivity": 17.6, "mean_longitudinal_optical_phonon_meV": 83}, "masses_of_one_band_and_valley_in_HSE06": {"electron": {"density_of_states": 1.6, "harmonic_mean": 1.3}, "hole": {"density_of_states": 3.1, "harmonic_mean": 2.7}}}, "notes_on_the_results": {"notes_with_values_in_HSE06_unless_they_name_another_method": ["This N_O–Cu_i(-1) lies 0.02 eV above the lowest that was found at that charge. The level between the two charges' lowest states is at 5.51 eV from the valence band's edge.", "N_O–Cu_i(-1) is never the lowest charge (a negative U), by at least 0.28 eV: 0 and -2 are equal at 5.23 eV from the valence band's edge.", "When the lowest N_O–Cu_i(-1) was given a hole, it relaxed to a state 0.36 eV above the lowest N_O–Cu_i(0).", "In r²SCAN the level lies outside the gap, so one of the two charges would give up its carrier to a band."]}, "run_times": ["HSE06 relaxation and search for lower electronic states in our DFT code, 4 runs (145 atoms): 31 to 51 s each on one H100.", "HSE06 in our DFT code: both charges' relaxations, the points of both curves, and the searches for lower electronic states (145 atoms): 247 s on one H100.", "HSE06 relaxation of the perfect supercell, and band edges in the primitive cell, in our DFT code (144 atoms): 19 s on one H200.", "HSE06 electron–phonon couplings with the band edges in our DFT code (145 atoms): 116 s on one H100.", "DD-r²SCAN in our DFT code: both charges' relaxations, the points of both curves, and the searches for lower electronic states (145 atoms): 391 s on one H100.", "DD-r²SCAN relaxation of the perfect supercell, and band edges in the primitive cell, in our DFT code (144 atoms): 17 s on one H200.", "HISS in our DFT code: both charges' relaxations, the points of both curves, and the searches for lower electronic states (145 atoms): 316 s on one H100.", "HISS relaxation of the perfect supercell, and band edges in the primitive cell, in our DFT code (144 atoms): 49 s on one H200.", "r²SCAN in our DFT code: both charges' relaxations, the points of both curves, and the searches for lower electronic states (145 atoms): 1,398 s on 32 vCPUs (Intel Xeon 6975P-C).", "r²SCAN relaxation of the perfect supercell, and band edges in the primitive cell, in our DFT code (144 atoms): 20 s on 32 vCPUs (AMD EPYC)."]}